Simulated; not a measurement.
{"formula": "Bi2GaAlO6", "space_group": "P2_1/c", "property": "refractive index and optical absorption", "method": {"name": "r²SCAN by independent particles, moved to HSE06's gap, without excitons, local fields, phonons or spin–orbit coupling", "program": "dft", "known_error": "In our tests on 54 crystals with direct gaps over 1.2 eV, it missed the refractive index measured below the gap by 3% on average, while Abbe numbers were about a quarter too high, and absorption near the edge was often only half the measured."}, "notes": ["If p, d or f levels of Bi form a band edge, spin–orbit coupling mixes them, which can shrink the spread between polarisations.", "The onsets share the error of HSE06's gap. In our tests on 56 compounds of Tl, Pb or Bi, HSE06 without spin–orbit coupling missed the measured gap by 0.5 eV on average, and was usually too wide.", "The remaining notes are on the crystal's structure and ground state.", "With spin–orbit coupling a gap in r²SCAN is usually too narrow, so it needn't be nearer the real one than the gap without."], "caution": "Some of these results are doubtful; see the notes after them.", "values": {"refractive_index_at_long_wavelengths": 2.4, "electronic_permittivity": 5.77, "refractive_index_at_589_nm": 2.5, "refractive_index_at_589_nm_by_polarisation": {"along b": 2.47, "at 6° from c": 2.51, "nearly perpendicular to the bc plane": 2.51}, "birefringence_at_long_wavelengths": 0.035, "birefringence_at_589_nm": 0.04, "abbe_number": 20, "onset_of_direct_absorption_at_1_per_μm_eV": 4.01, "onset_above_band_gap_eV": 0.28, "onset_of_direct_absorption_at_10_per_μm_eV": 4.26, "direct_absorption_at_589_nm_per_μm": 0, "efficiency_of_an_ideal_solar_cell_0.5_μm_thick_by_direct_absorption_percent": 0.0}, "structure": {"cell": {"a": 5.373, "b": 5.473, "c": 9.345, "beta": 125.06}, "sites": [["Bi", "4e", 0.2438, 0.0435, 0.7502], ["Ga", "2a", 0, 0, 0], ["Al", "2d", 0.5, 0, 0.5], ["O", "4e", 0.1768, 0.2065, 0.4625], ["O", "4e", 0.2575, 0.7152, 0.4619], ["O", "4e", 0.3297, 0.0191, 0.2547]], "relaxed_in": "r²SCAN", "starting_structure": "a calculated one from the Alexandria database"}, "ground_state": {"method": "r²SCAN", "program": "dft", "energy_above_hull_meV_per_atom": 80, "magnetic_order": "none"}, "notes_on_the_results": {"notes": ["Every transition is moved up by 0.59 eV, which makes the least direct gap 4.00 eV, as in HSE06. The band gap in HSE06 is 3.72 eV, and without phonons nothing is absorbed between the two.", "The transition across r²SCAN's least direct gap, at Γ, is allowed: its Kane energy 2|p|²/m is 2.77 eV, as a mean over polarisations.", "Some polarisation reaches 1 per μm at 4.00 eV, and at 4.21 eV all of them do, a spread of 0.21 eV. The first polarisation lies perpendicular to the ab plane and the last along b, 90° apart.", "Up to 11 eV, the mean ε₂, smoothed by 0.1 eV, has peaks of 6.4 at 5.1 eV and 10 at 6.0 eV.", "Spin–orbit coupling, which is left out, narrows the least direct gap by 0.63 eV, and may move the onsets by as much. A solar cell's efficiency could be far from this one.", "The remaining notes are on the crystal's structure and ground state.", "Without spin–orbit coupling, a wide gap in r²SCAN of an oxide of Bi is typically within about 10% of the measured edge of absorption."]}, "run_times": {"this_property": ["HSE06 single point with band energies (20 atoms, 24 k-points, bands at 6 k-points): 21 s on 16 vCPUs (AMD EPYC).", "r²SCAN single point with independent-particle optics (20 atoms, 72 k-points, 36-point k-mesh for the optics, 135 bands, k·p interpolation between the k-points): 39 s on 4 vCPUs (AMD EPYC).", "r²SCAN single point with independent-particle optics (20 atoms, 72 k-points, 1 k-point for the optics, 30 empty bands): 16 s on 4 vCPUs (AMD EPYC).", "Together these used 9.3 vCPU-minutes."]}}